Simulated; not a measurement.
{"fragment": "CH3NH2", "formula": "CH5N", "face": "W(110)", "about": "Part of a network of reactions for the thermal atomic layer deposition of W on itself. The slab was cut from the crystal at rev-vdW-DF2's lattice (a = 3.172 Å), and is 6.7 Å thick, with its lowest 50% of atoms held. In rev-vdW-DF2's tests of this slab with Cl, CO and an adatom, a finer k-mesh than the energies' moved an energy of adsorption by up to 0.04 eV (2.1%), a wider cell (where the site was the same) by 0.010 eV (0.5%), and more held layers by 0.02 eV (0.8%), where the percentages are of those energies' mean size.", "method": "Plane-wave PAW DFT. rev-vdW-DF2 made the structures and vibrations, from starts that learned potentials proposed, and r²SCAN+rVV10, optB88-vdW and RPBE are single points on those structures. optB88-vdW is close kin to rev-vdW-DF2, so their agreement shows little, and RPBE has no dispersion, so it binds large fragments too weakly. A star marks what is adsorbed. Each fragment is alone in its cell on a clean face, where a film that grows is crowded and rough. Energies are electronic, with no zero-point energy unless they say so. The slab is W64, with its lowest 32 atoms held, in a cell of 1.14 nm² by 25 Å, with a dipole correction. Its k-mesh is 3×3 for structures and 3×3 for energies, which are extrapolated from a Gaussian smearing of 0.2 eV. Each energy had a search for lower electronic states. rev-vdW-DF2's also tested for a magnet, and the other methods have spin only where it found one. Free molecules and solids were relaxed in rev-vdW-DF2 too, in cells and meshes of their own, and each method has one cutoff for them and the slab. Atoms count as bonded within 1.22 times the sum of their covalent radii plus 0.1 Å, and hollows of different stacking aren't told apart. Wavenumbers are with the slab held still, so by the reduced mass the stretch of a bond to one of its atoms is too low, by up to about half where that atom is much the lighter.", "search": "The learned potential PET-MAD relaxed 40 starts, which were made by docking it at random sites. It then tried 16 changes to the lowest. Another learned potential relaxed 96 more starts. DFT relaxed 3 of the proposed structures.", "known_errors": ["Against 9 binding energies of H, O and small molecules on Ru, Rh and Ir, derived from measurements, the mean absolute error was 0.33 eV (29% of the mean size) in rev-vdW-DF2, 0.49 (43%) in r²SCAN+rVV10, 0.33 (29%) in optB88-vdW and 0.29 (25%) in RPBE. In rev-vdW-DF2, all of them were too strong. RPBE's error is mostly that of NH₃ and two alkanes, which it binds too weakly or not at all. In rev-vdW-DF2, 7 differences between them of over 0.2 eV (0.61 on average) were 25% off, and 100% had the right sign. So rev-vdW-DF2 missed our pass mark (0.2 eV and 25%, with differences under 50% off and 85% right in sign). Trends between faces are barely tested. No measured case had a halogen, a precursor or a large ligand, or was on Mo or a compound.", "A random 75 early fragments were searched again, about three times as hard and from another seed. In rev-vdW-DF2 that found a state over 0.1 eV lower (3% of a mean formation energy) in 6 of them, by at most 0.8 eV. The larger ones among them had had about 50 to 65 starts on PET-MAD, where later ones have 112."], "adsorption_energy_eV": {"reaction": "CH3NH2(g) → CH3NH2*", "rev-vdW-DF2": -1.39, "r²SCAN+rVV10": -1.53, "optB88-vdW": -1.4, "RPBE": -0.76, "range": "0.77 eV, 61% of their mean size (0.14 eV without RPBE)", "signs": "agree"}, "formation_energy_eV": {"reaction": "CH4(g) + NH3(g) → CH3NH2* + H2(g)", "rev-vdW-DF2": -0.35, "r²SCAN+rVV10": -0.39, "optB88-vdW": -0.37, "RPBE": 0.4, "range": "0.79 eV, 209% of their mean size (0.04 eV without RPBE)", "signs": "differ, but only by RPBE's"}, "desorption": {"about": "Whole, by detailed balance with an ideal gas, assuming that every collision sticks with no barrier, on 15 sites a nm². It may react sooner. The adsorbate's atoms vibrate harmonically on a rigid slab, with imaginary modes and those under 50 cm⁻¹ raised to that, which understates the entropy of what is loosely bound.", "°C": [200, 300, 400], "rev-vdW-DF2_zero_point_change_on_adsorbing_eV": 0.08, "free_energy_of_adsorption_at_10_Pa_eV": {"rev-vdW-DF2": [-0.14, 0.11, 0.35], "r²SCAN+rVV10": [-0.28, -0.04, 0.21], "optB88-vdW": [-0.15, 0.1, 0.34], "RPBE": [0.49, 0.74, 0.98]}, "log10_rate_constant_per_s": {"rev-vdW-DF2": [2.7, 5.0, 6.7], "r²SCAN+rVV10": [1.2, 3.8, 5.6], "optB88-vdW": [2.6, 5.0, 6.6], "RPBE": [9.4, 10.6, 11.4], "range": [8.2, 6.8, 5.8], "range_without_RPBE": [1.5, 1.2, 1.1]}}, "in_rev-vdW-DF2": {"bonded": "N to 1 W", "bonds_to_the_slab_Å": {"N5–W(s)": [2.29]}, "own_bonds_Å": {"C1–H2": 1.1, "C1–H3": 1.1, "C1–H4": 1.1, "C1–N5": 1.48, "N5–H6": 1.03, "N5–H7": 1.03}, "bader_charge_e": 0.05, "bader_charges_e": {"C1": 0.3, "H2": 0.02, "H3": 0.03, "H4": 0.01, "N5": -1.05, "H6": 0.37, "H7": 0.37}, "work_function_eV": {"clean": 5.02, "with_it": 4.19}, "d_band_centre_of_the_bonded_atoms_when_clean_eV": 0.0, "largest_move_of_a_slab_atom_Å": 0.13, "wavenumbers_cm-1": "50 84 108 209 239 347 532 961 971 998 1178 1281 1390 1432 1441 1565 2931 3004 3028 3311 3373", "structure_Å": "C1 0.00 0.00 3.24; H2 -0.92 0.53 2.97; H3 -0.14 -1.07 3.02; H4 0.20 0.13 4.32; N5 1.11 0.52 2.41; H6 1.98 0.03 2.65; H7 1.29 1.51 2.64; W(s) 1.05 0.49 0.13"}, "run_times": ["a search for a fragment's poses with the learned potential PET-MAD (71 atoms): 98 s on 16 vCPUs (AMD EPYC).", "relaxations with a learned potential, and not DFT (71 atoms): 14 s on one shared H100.", "rev-vdW-DF2 relaxation of a slab, 4 runs (64 to 71 atoms): 78 to 483 s each on 16 vCPUs (AMD EPYC, Intel Xeon).", "rev-vdW-DF2 single point on a slab, with a search for lower electronic states, 3 runs (64 to 71 atoms): 122 to 582 s each on 16 vCPUs (AMD EPYC, Intel Xeon).", "r²SCAN+rVV10 single point on a slab, with a search for lower electronic states, 2 runs (64 to 71 atoms): 151 to 322 s each on 16 vCPUs (AMD EPYC, Intel Xeon).", "optB88-vdW single point on a slab, with a search for lower electronic states, 2 runs (64 to 71 atoms): 45 to 65 s each on 16 vCPUs (AMD EPYC).", "RPBE single point on a slab, with a search for lower electronic states, 2 runs (64 to 71 atoms): 29 to 105 s each on 16 vCPUs (AMD EPYC, Intel Xeon).", "rev-vdW-DF2 force constants of an adsorbate by finite differences in the DFT code, 2 runs (71 atoms): 518 to 670 s each on 16 vCPUs (AMD EPYC)."]}